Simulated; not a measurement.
{"formula": "Cs4AmO6", "space_group": "R-3c", "property": "band gap", "method": {"name": "HSE06, without phonons or spin–orbit coupling", "program": "our DFT code", "known_error": "We have no test on such magnets, and in our tests on four magnetic dioxides of actinides HSE06 missed the measured gap by 0.3 eV on average."}, "notes": ["The least direct gap is taken within one spin.", "With americium this gap may depend on the code: in our one test, of its diiodide, VASP's was 0.4 eV narrower than our DFT code's.", "Spin–orbit coupling, which is left out, splits a partly filled f shell, and may change this gap markedly.", "Coordinates of k are in the reciprocal axes of the conventional cell.", "The remaining notes are on the crystal's structure and ground state.", "Nearly all the compounds of Am from which the hull is built are copies of like elements' compounds, so a missing competing phase is likelier than usual.", "A partly filled 5f shell has several states in r²SCAN, and a calculation can end in one that is up to 0.1 eV per atom above the lowest, with another gap and another ranking of the magnetic orders. In our tests against measurement, r²SCAN bound trivalent americium too weakly, by about 0.8 eV for each Am atom, and tetravalent by 0.4. So it can make americium divalent where it really isn't.", "The ground state's moments on americium are the spins alone, without the orbital moments that spin–orbit coupling brings. In trivalent americium, the usual kind, the orbital moment cancels the spin, so americium may really have no moment.", "r²SCAN puts the filled 5f levels of americium too high and the empty ones too low, so the real gap may be much wider than r²SCAN's, as it was by 1.5 to 2 eV in our tests of three dioxides.", "r²SCAN can choose the wrong magnetic order, or give one to a crystal that really has none."], "caution": "The crystal's structure or ground state is in some doubt; see the notes after the results.", "values": {"band_gap_eV": 2.42, "gap_type": "indirect", "valence_top_at": "Γ", "conduction_bottom_at": "zone-boundary point k = (0, 0.5, 1)", "least_direct_gap_eV": 2.45, "least_direct_gap_at": "Γ", "band_gap_with_spin_orbit_eV": null}, "structure": {"cell": {"a": 11.207, "c": 14.593}, "sites": [["Cs", "6a", 0, 0, 0.25], ["Cs", "18e", 0.3547, 0, 0.25], ["Am", "6b", 0, 0, 0], ["O", "36f", 0.0106, 0.1478, 0.4223]], "relaxed_in": "r²SCAN", "starting_structure": "a guess, made by putting other elements into another crystal's structure, with its cell estimated from like compounds, by learned potentials and a fit to DFT's volumes"}, "ground_state": {"method": "r²SCAN", "program": "our DFT code", "energy_above_hull_meV_per_atom": 7, "band_gap_eV": 1.49, "band_gap_with_spin_orbit_eV": 0.9, "magnetic_order": "ferromagnetic", "kind_of_order_is_decided_in_this_method": false}, "notes_on_the_results": {"notes": ["Both edges belong to the majority spin.", "HSE06 with spin–orbit coupling isn't set up here for magnets. The change that the coupling makes in r²SCAN would leave a gap of 1.83 eV, but what it does to this partly filled shell there needn't hold in HSE06.", "The remaining notes are on the crystal's structure and ground state.", "The magnetic order is undecided, since the lowest states are too close to rank with confidence.", "The gap depends on the order: in r²SCAN and on the same k-points, another state, with opposed spins and no net moment, has a gap that is 0.07 eV wider."]}, "run_times": {"this_property": ["Our DFT code, HSE06 single point with band energies (22 atoms, 3×3×3 k-mesh, bands at 3 k-points, spin-polarised): 9.6 min on 16 vCPUs (Intel Xeon).", "Our DFT code, PBEsol+U single point, 2 runs (22 atoms, 9 k-points, spin-polarised): 28 to 34 s each on 4 vCPUs (Intel Xeon).", "Our DFT code, PBEsol+U search for the lowest filling of the orbitals (22 atoms, 9 k-points, spin-polarised, light settings): 18 s on 4 vCPUs (Intel Xeon).", "Our DFT code, HSE06 single point (22 atoms, 3×3×3 k-mesh, spin-polarised): 3.8 min on 16 vCPUs (AMD EPYC).", "Together these used 3.7 vCPU-hours."]}}